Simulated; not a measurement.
{"formula": "HfO2", "space_group": "Pca2_1", "property": "point defect", "of": {"defect": "N on O's site", "site": ["O", "4a", 0.133, 0.43, 0.3602]}, "method": {"name": "r²SCAN supercell at one k-point, searched from several starting structures in PBEsol, relaxed in VASP, given its energies by single points in our DFT code, corrected for its size, and set against HSE06's band edges, with VASP's changes of energy in a larger supercell of 192 atoms", "program": "VASP 6.6.1 for the supercells' structures, with our DFT code for their energies, our DFT code for the band edges and the permittivity, and pydefect 0.10.1 for the correction", "known_error": "Twenty-four acceptors' levels were 0.26 eV from measured ones on average, and mostly too deep; formation energies were 0.5 eV off for Schottky and Frenkel pairs, nearly all in halides, and a like calculation of neutral oxygen vacancies was 0.8 eV off; those tests had no larger supercell, with which 21 acceptors' error fell from 0.22 to 0.16 eV. All those tests but the oxygen vacancies' had VASP's energies for the supercells, and not our DFT code's. The cells weren't relaxed again in our DFT code, which would usually change the energies only slightly. A capture's relaxation and emission peak are more sensitive to that."}, "notes": ["The remaining notes are on the crystal's structure and ground state.", "The gap in r²SCAN is typically 20 to 30% too narrow, by our tests."], "values": {"host_band_gap_eV": 6.08, "stable_charges": [3, 2, 0, -1], "further_charges_may_be_stable": true, "transition_levels": [{"charges": "+3/+2", "above_valence_band_eV": 1.36, "below_conduction_band_eV": 4.72}, {"charges": "+2/0", "above_valence_band_eV": 1.59, "below_conduction_band_eV": 4.49}, {"charges": "0/-1", "above_valence_band_eV": 2.29, "below_conduction_band_eV": 3.79}], "formation_energy_with_fermi_level_at_valence_band_top_eV": {"+3": -2.29, "+2": -0.93, "+1": 0.72, "0": 2.25, "-1": 4.55}, "formation_energy_with_fermi_level_in_mid_gap_eV": 1.5, "growth_for_these_energies": {"favours_the_defect": "most", "chemical_potentials_from_elements_at_0_K_eV": {"N": -1.03, "O": -4.06}, "in_equilibrium_with": ["N₂ gas at 1000 K and 1 bar", "solid Hf₃O₃N₂ from our own calculations"]}, "unpaired_electrons": {"+3": 0, "+2": 1, "0": 1, "-1": 0}, "capture_of_a_carrier": {"charge_before": 0, "captures": "electron", "zero_phonon_line_eV": 3.79, "relaxation_energy_eV": null, "mean_phonon_energy_meV": null, "huang_rhys_factor": null, "classical_barrier_to_nonradiative_capture_eV": null, "emission_peak_if_radiative_eV": null, "emission_width_at_300_K_eV": null}}, "structure": {"cell": {"a": 5.247, "b": 5.031, "c": 5.06}, "sites": [["Hf", "4a", 0.0325, 0.233, 0], ["O", "4a", 0.133, 0.43, 0.3602], ["O", "4a", 0.2321, 0.9611, 0.7499]], "relaxed_in": "r²SCAN", "starting_structure": "a calculated one from the Materials Project"}, "ground_state": {"method": "r²SCAN", "program": "our DFT code", "energy_above_hull_meV_per_atom": 20, "magnetic_order": "none"}, "notes_on_the_results": {"notes": ["Charges from +3 to −1 were calculated, in a supercell of 96 atoms whose images lie 10.5 Å apart. There, at one mean-value k-point, away from Γ, VASP relaxed 68 defect structures with PBEsol, and then, with r²SCAN, the best at each charge that the defect held. A relaxation stops, often at its first step in the second functional, once it is predicted to gain under 4 meV more in the first or 8 meV in the second, and that gain is counted. One that runs out of steps may have up to 50 meV left. The size correction (after Kumagai and Oba) uses a static permittivity of 19 to 24 by axis. Each of two sites of O had its own search through the charges. The numbers here are for the site O1, on which the defect costs least in r²SCAN, to within 0.05 eV, at a charge of 0.", "Aligned by the mean electrostatic potential, HSE06's valence-band top lies 0.71 eV below r²SCAN's, and its conduction-band bottom 0.47 eV above r²SCAN's, whose gap is 4.90 eV with the supercell's settings. These values leave out spin–orbit coupling, which narrows the ground state's gap by 0.05 eV. Unless it is said below, a deep level stays put while those edges move, so its depth changes by that edge's shift.", "The formation energies and levels are from single points in our DFT code with r²SCAN, at the same k-point, on the structures that VASP relaxed: the perfect cell's and the defect's at charges of +3, +2, +1, 0 and −1. The elements' energies are our DFT code's too, as the chemical potentials are. The structures, the spins, the orbitals that decide which states count, the changes in the larger supercell and the relaxation that follows a capture are VASP's. So are r²SCAN's own gap and band edges above, and the energy by which the perfect crystal traps a carrier, which therefore compares only roughly with the energies here. Any other structure's energy is VASP's, plus the two codes' difference at the nearest of those charges.", "With r²SCAN, VASP also relaxed the states that are stable or nearly so in a larger supercell, of 192 atoms whose images lie 14.3 Å apart, and corrected them likewise. That changed their energies by +0.02 eV at +3, −0.04 eV at +2, 0.00 eV at +1, 0.00 eV at 0 and 0.00 eV at −1. The results include those changes, while the structures, the relaxation that follows a capture and any other state's energy are the first cell's. Counting from the valence-band top, the first cell alone gave (+3/+2) at 1.42 eV; (+2/0) at 1.57 eV; (0/−1) at 2.30 eV.", "The level (+2/0) takes more than one electron at once, but there the charge +1 lies 0.06 eV higher, so near that a negative U isn't shown.", "At a charge of −1, it has 3 Hf at 2.00 to 2.06 Å, where O had 3 Hf at 2.03 to 2.14 Å. At a charge of 0, with one unpaired electron and 69% of the atoms' spin on one N, it has 3 Hf at 2.10 to 2.18 Å, where O had 3 Hf at 2.03 to 2.14 Å. At a charge of +2, with one unpaired electron and 67% of the atoms' spin on one N, it has 1 O at 1.40 Å and 2 Hf at 2.09 to 2.18 Å, where O had 3 Hf at 2.03 to 2.14 Å (of which 1 Hf is now 3.28 Å away), and lies 1.0 Å off the site. At a charge of +3, it has 2 O at 1.44 to 1.46 Å and 2 Hf at 2.15 to 2.20 Å, where O had 3 Hf at 2.03 to 2.14 Å (of which 1 Hf is now 3.77 Å away), and lies 1.4 Å off the site.", "At a charge of +1 it or the atoms near it can rearrange, but the best such structure that was found misses being stable by 0.06 eV where it comes nearest: it has 1 O at 1.53 Å and 3 Hf at 2.14 to 2.25 Å, where O had 3 Hf at 2.03 to 2.14 Å, and lies 0.4 Å off the site, and one O atom has moved 0.9 Å towards the defect's site.", "At a charge of 0 the defect can capture an electron from the conduction-band bottom, which frees 3.79 eV. The energy that the atoms then give to phonons is too sensitive to the small forces that were left on the initial structure, so it isn't given, and nor is what follows from it. Any error in HSE06's gap passes into these energies. The electron is taken from its band's edge, though by this method it first traps itself in this crystal, by 0.36 eV, which would lower the zero-phonon line by as much.", "The levels on the other site are only for information, and are from r²SCAN's energies in the first supercell, counted from HSE06's valence-band top. On O2 it costs 0.38 eV less in mid-gap, and has (+3/0) at 1.58 eV; (0/−1) at 1.60 eV.", "N₂ and O₂ are taken as no richer than at 1000 K and 1 bar, and all else is at 0 K. With the Fermi level less than 0.76 eV above the valence-band top, or less than 1.54 eV below the conduction-band bottom, its energy is below zero, so it would form until it had pushed the Fermi level back.", "No charge more positive than +3 was calculated, though it may reach one, so a level may be missing, and the formation energy too high. Only the nearest neighbours are listed, so longer bonds may be left out. An element's sites are numbered in the order in which the structure lists them. HSE06 often makes so wide a gap too narrow, by a few tenths of an eV or, in the widest, by over 2 eV, so levels may lie further from one edge or both than is given, and one just inside the true gap may be missed. The edges' error also passes into the formation energies of charged states, and of those with a shallow or localised carrier.", "The remaining notes are on the crystal's structure and ground state.", "The crystal lies 20 meV per atom above another structure of this formula, a measured one (COD 1528988) in space group P2_1/c."]}, "run_times": {"this_property": ["Our DFT code, r²SCAN single point, 7 runs: from 13 s (12 atoms, 96 k-points) to 2.8 min (96 atoms, 1 k-point, spin-polarised) on 4 vCPUs, summing to 10 min.", "Our DFT code, HSE06 single point with band energies (12 atoms, 36 k-points, bands at 10 k-points): 60 s on 16 vCPUs (AMD EPYC).", "Our DFT code, r²SCAN single point with band energies (12 atoms, 128 k-points, bands at 4 k-points): 17 s on 4 vCPUs (AMD EPYC).", "Our DFT code, r²SCAN DFPT Γ-point phonons, permittivity and Born charges with their ground state (12 atoms, 96 k-points, further k-points of its own for the field's response): 32 s on 16 vCPUs (AMD EPYC).", "pydefect, finite-size charge corrections, 75 runs: 2 to 3 s each on 4 vCPUs, summing to 2.5 min.", "Its runs, timed or not, include those on the perfect crystal, and any on an element, but not those behind its hull of competing phases."]}}